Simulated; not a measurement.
{"formula": "Mg2PtAu4", "space_group": "I4/mmm", "property": "orbital make-up of the electronic states", "method": {"name": "r²SCAN, with Löwdin's projections of the states", "program": "our DFT code", "known_error": "In our tests on 61 crystals, our DFT code and VASP agreed within 0.05 eV on a centre and 1 point on a share nine times in ten, but another choice of orbitals often changes a share by 10 to 60% of itself, and typically moves a centre by 0.1 eV, or by 0.3 for an early metal's d and 0.7 for a metal's p."}, "notes": ["Our DFT code projects the states on free atoms' orbitals, made orthogonal by Löwdin's method, and our own script averages over energy, so counts and shares are approximate.", "A shell's centre is the mean energy of the middle 80% of its filled states, over all its element's atoms, and its marks are the means around their 10% and 90% points. Its count includes its share of the bonds, so a formally empty shell has one too.", "Energies are from the Fermi level, and states are counted down to −12 eV. A shell may have gaps between its marks, so its centre is a mean and needn't be a level. Weight in a distant band can pull a mark far out, and the centre too.", "Densities of states are of both spins, and are converged to about 5%, except beside narrow peaks and in dips. Those at the Fermi level are averaged over about 0.1 eV, so beside a steep edge they take in its tail.", "These states are calculated without spin–orbit coupling, which would split Au 5d and Pt 5d."], "caution": "Some of these results are doubtful; see the notes after them.", "structure": {"cell": {"a": 5.581, "c": 8.169}, "sites": [["Mg", "4c", 0, 0.5, 0], ["Pt", "2a", 0, 0, 0], ["Au", "8f", 0.25, 0.25, 0.25]], "relaxed_in": "r²SCAN", "starting_structure": "a calculated one from the Alexandria database"}, "values": {"filled_shells": {"Pt 5d": {"electrons_per_atom": 9.3, "centre_eV": -3.41, "lower_mark_eV": -6.0, "upper_mark_eV": -1.8}, "Au 5d": {"electrons_per_atom": 9.8, "centre_eV": -4.92, "lower_mark_eV": -6.6, "upper_mark_eV": -3.0}}, "states_at_the_fermi_level_per_eV_per_atom": 0.19, "mean_states_per_eV_per_atom_in_ranges_from_the_fermi_level": {"−1.5 to 0 eV": 0.28, "−0.3 to 0 eV": 0.17, "0 to 0.3 eV": 0.26, "0 to 1.5 eV": 0.28}, "shares_at_the_fermi_level_percent": {"Au 5d": 20, "Pt 5d": 12, "the rest": 68}, "states_at_the_fermi_level_per_eV_per_atom_of_its_element": {"Pt 5d": 0.16, "Au 5d": 0.068}}, "ground_state": {"method": "r²SCAN", "program": "our DFT code", "energy_above_hull_meV_per_atom": 35, "magnetic_order": "none"}, "notes_on_the_results": {"notes": ["Within 1.5 eV of the Fermi level the density of states, per eV and atom and averaged over about 0.1 eV, is highest (0.46) at the lower end of that range. Within 1.5 eV of the Fermi level it is lowest (0.16) at −0.10 eV.", "The rest of the states lies in shells that aren't named, such as most elements' outer s, or in no orbital, as between the atoms. At the Fermi level it is so large that the named shells are a poor description. Most metals' empty p shells aren't projected on, so their neighbours' counts and shares take in part of that weight."]}, "run_times": {"this_property": ["Our DFT code, r²SCAN single point with density of states (7 atoms, 9×9×9 k-mesh, 16×16×16 k-mesh for the density of states): 15 s on 16 vCPUs (AMD EPYC)."]}}